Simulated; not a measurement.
{"title": "On FeCl₂(10-14), one Fe atom takes 1 acac in exchange for the surface's halide", "sort": "ligand exchange", "process": "A model of a step in thermal atomic layer etching. Materials and reagents are varied systematically, so this pair needn't be a known or workable etch.", "surface": "FeCl₂(10-14). The reacting atom is one of the top Fe atoms, chosen for its low coordination. It starts with 5 Cl as neighbours, of which no Cl is terminal.", "notation": "Each energy is that of its equation's right side less the left, so it's negative where energy is released. What isn't in square brackets is a gas. acac is acetylacetonate.", "series": [{"series": "On chlorides, heavier halides and chlorinated surfaces, a metal atom takes 1 acac in exchange for the surface's halide", "what_changes": "the surface", "here": "FeCl₂(10-14)"}, {"series": "On the (10-14) face of a dichloride of the CdCl₂ type, a metal atom takes 1 acac in exchange for the surface's halide", "what_changes": "the compound", "here": "FeCl₂"}, {"series": "On FeCl₂(10-14), one Fe atom takes 1 of an anionic ligand in exchange for the surface's halide", "what_changes": "the ligand", "here": "acac"}, {"series": "On FeCl₂(10-14), one Fe atom takes one acac after another", "what_changes": "their number", "here": 1}], "method": {"slab": "The slab was cut from the crystal, at r²SCAN+rVV10's lattice, as a stoichiometric and nonpolar one whose ending the learned potential PET-MAD chose. Both its sides were relaxed in r²SCAN+rVV10 before its lowest atoms were held. Its ions start in high spin, all parallel. The searches for lower electronic states keep that order, and no Hubbard U is used. For this record DFT relaxed all but the 18 held atoms of the slab's 72 (Fe₂₄Cl₄₈), in a periodic cell of 12.71 by 12.71 Å at 68° (1.50 nm²) that is 27.5 Å high.", "dft": "Plane-wave PAW DFT in our DFT code, with a cutoff of 570 eV (around which the plane waves fade out), the Γ point alone, Gaussian smearing of 0.02 eV and a dipole correction. Each gas is one molecule in a box, at the same cutoff. Structures were converged on r²SCAN+rVV10's own forces, to 0.03 eV/Å unless a doubt says otherwise, by our optimiser, in which a learned potential only chooses the next point. Each energy is then a single point with a search for lower electronic states, magnetic ones included. The values in HSE06-D3(BJ), rev-vdW-DF2 and RPBE are such single points on r²SCAN+rVV10's structures, and not those methods' own minima or saddles. RPBE has no dispersion term, so can put a state that dispersion binds, as it does a large adsorbed molecule, far too high.", "search": "Each changed surface was searched with the potential PET-MAD-S 1.6, learned from r²SCAN without spin, with D3(BJ) added, in 144 to 480 relaxations from random starts, short hot dynamics, ligands placed anew and hops of anions. That potential was shown Mg in place of Fe, and Zn for the reacting atom. The lowest forms were then annealed and ranked again by a second learned potential, for further starts. Only forms in which every ligand is whole and bonded to the reacting atom, and no other metal atom has moved by over 1.6 Å, were counted. Those counts include a deeper search, from new starts and with more moves of anions, for the surface without its Fe atom and 2 Cl. The vacancy was also searched without the limit on moves, which gained 0.1 eV at most. Molecules' shapes and spins were searched with the learned potential OrbMol-v2. DFT relaxed the lowest one or few of each, and its own lowest is given. A lower form may exist.", "crystal": "The bulk crystal is FeCl₂ in the space group C2/m, relaxed in r²SCAN+rVV10, with a 7×7×7 mesh of k-points. It starts as a ferromagnet, and its largest moment in μB ends at 3.7 in HSE06-D3(BJ), 3.6 in RPBE, 3.5 in rev-vdW-DF2 and 3.6 in r²SCAN+rVV10."}, "known_errors": ["This sort missed our check against the temperatures at which chlorosilanes and TiCl₄ begin to etch fluoride powders, which tests only an order. Over 17 cases, the energy of an atom's whole removal from one flat face in r²SCAN+rVV10 put 28 of 38 like pairs (74%) in the measured order, where the mark was 75% and chance gives 50%. Those cases rest on seven slabs, and no other ligand or sort of surface was tested.", "A search with twice the effort and another seed led DFT to a form of one of the changed surfaces over 0.1 eV lower in 11 of 46 repeated cases (by up to 1.33 eV). Those repeats were made without any deeper search. On halides, slabs with 1.5 to 2.1 times the atoms changed 12 cases' energies by 0.076 eV on average (2.1% of their mean size), and by at most 0.22. VASP, on the same structures and where it found the same total moments, changed 26 cases' energies by 0.035 eV on average (1.3% of their mean size), and by at most 0.18. A finer k-mesh changed 24 cases' energies by 0.007 eV on average (0.2% of their mean size), and by at most 0.08.", "With two or more ligands on the atom, one search alone can miss a far lower form. ", "Molecules and crystals passed our check of the changes between like cases, against measured or tabulated enthalpies, which include the vibrations that these energies lack. r²SCAN+rVV10's mean errors, with their shares of the enthalpies' mean size, were 0.17 eV (5%) for 19 sublimations of halides, 0.10 eV (9%) for 13 gaseous dimers and adducts, 0.31 eV (33%) for 9 gas reactions that each exchange two to four F for Cl (half of it from InF₃ alone) and 0.33 eV (35%) for 4 reactions that form gaseous acetylacetonates. In the first two groups its values mostly lie above the enthalpies. On r²SCAN+rVV10's structures the four shares were 4, 8, 50 and 52% in HSE06-D3(BJ); 11, 10, 39 and 46% in rev-vdW-DF2; 43, 42, 41 and 53% in RPBE; 4, 5, 35 and 24% in ωB97M-V.", "Energies are electronic ones, extrapolated to no smearing, with no zero-point, thermal or entropy terms and no spin–orbit coupling. They hold for this slab and coverage, and the slab's size wasn't varied for this case.", "These are differences between minima. No barrier was calculated, nor any decomposition of the ligands, and each gas is the one written molecule, though some would condense or form larger ones."], "doubts": ["Some of these results are doubtful; see the notes after them."], "values": [{"quantity": "energy to take up the last ligand from its acid", "definition": "[the starting surface] + Hacac → [the surface with 1 acac on its Fe atom and 1 Cl fewer] + HCl", "eV": {"r²SCAN+rVV10": 0.05, "HSE06-D3(BJ)": 0.15, "rev-vdW-DF2": 0.23, "RPBE": 0.73}, "agreement": "The 3 methods with dispersion agree on the sign, and span 0.18 eV. RPBE, without dispersion, has the same sign as r²SCAN+rVV10."}, {"quantity": "energy for the atom to leave with its ligands", "definition": "[the surface with 1 acac on its Fe atom and 1 Cl fewer] → [the surface without its Fe atom and 2 Cl] + FeCl(acac)", "eV": {"r²SCAN+rVV10": 1.97, "HSE06-D3(BJ)": 3.11, "rev-vdW-DF2": 1.0, "RPBE": -0.65}, "agreement": "The 3 methods with dispersion agree on the sign, and span 2.11 eV, or 107% of r²SCAN+rVV10's value. RPBE, without dispersion, has the opposite sign to r²SCAN+rVV10."}, {"quantity": "energy for the atom to leave as its plain halide", "definition": "[the starting surface] → [the surface without its Fe atom and 2 Cl] + FeCl₂", "eV": {"r²SCAN+rVV10": 2.41, "HSE06-D3(BJ)": 3.52, "rev-vdW-DF2": 1.51, "RPBE": 0.19}, "agreement": "The 3 methods with dispersion agree on the sign, and span 2.01 eV, or 83% of r²SCAN+rVV10's value. RPBE, without dispersion, has the same sign as r²SCAN+rVV10."}, {"quantity": "energy of the whole removal from this site", "definition": "[the starting surface] + Hacac → [the surface without its Fe atom and 2 Cl] + FeCl(acac) + HCl", "eV": {"r²SCAN+rVV10": 2.02, "HSE06-D3(BJ)": 3.26, "rev-vdW-DF2": 1.23, "RPBE": 0.08}, "agreement": "The 3 methods with dispersion agree on the sign, and span 2.03 eV, or 100% of r²SCAN+rVV10's value. RPBE, without dispersion, has the same sign as r²SCAN+rVV10."}, {"quantity": "energy of the whole removal from the bulk crystal", "definition": "[one Fe atom's share of the bulk crystal] + Hacac → FeCl(acac) + HCl", "eV": {"r²SCAN+rVV10": 1.77, "HSE06-D3(BJ)": 1.97, "rev-vdW-DF2": 1.6, "RPBE": 0.57}, "agreement": "The 3 methods with dispersion agree on the sign, and span 0.37 eV, or 21% of r²SCAN+rVV10's value. RPBE, without dispersion, has the same sign as r²SCAN+rVV10."}], "notes": ["In RPBE and rev-vdW-DF2 a slab has next to no gap where r²SCAN+rVV10 gives it one, so those values are less sure.", "HSE06-D3(BJ)'s values are less sure, since the program warned of the starting surface, the surface with 1 acac on its Fe atom and 1 Cl fewer and the surface without its Fe atom and 2 Cl (dispersion reference change).", "D3's coefficients for Fe switch near these structures, by a step of about 0.16 eV for each such atom, so HSE06-D3(BJ)'s values, and any that build on them, are less sure.", "rev-vdW-DF2's values are less sure, since the program warned of FeCl(acac) (changed orbitals)."], "states": {"about": "All of these are r²SCAN+rVV10's, unless a key names another method. An atom's number is its place in the cell, and a bonded neighbour is any atom within about 1.3 times the sum of the covalent radii. Atoms' moments are Hirshfeld's. A slab's gap and edges are those of the whole thin slab at its k-points, surface states and underside included, so they aren't the material's own. Where a molecule has no bound empty level, its LUMO is a state of its box. The dipole is the whole cell's, and is positive where its positive end is on top. Numbers differ from state to state. Positions are those of the reacting atom, its ligands and their bonded neighbours, or of the atoms around a vacancy, with the vacuum along +z.", "each": [{"state": "the starting surface", "formula": "Fe₂₄Cl₄₈", "bonded_neighbours_Å": {"Fe22": "Cl62 2.31, Cl58 2.39, Cl61 2.39, Cl59 2.41, Cl60 2.60"}, "bonds_that_tie_it_to_the_surface_Å": {"Fe22": [2.31, 2.39, 2.39, 2.41, 2.6]}, "bader_charges_e": {"Fe22": 1.3}, "moments_muB": {"cell": 96.0, "Fe22": 3.62, "sizes on the other Fe": "3.60 to 3.62"}, "gap_eV": {"r²SCAN+rVV10": 0.73, "HSE06-D3(BJ)": 3.29}, "band_edges_from_the_vacuum_eV": {"r²SCAN+rVV10": {"highest_filled": -5.53, "lowest_empty": -4.8}, "HSE06-D3(BJ)": {"highest_filled": -7.01, "lowest_empty": -3.72}}, "dipole_e_Å": 0.0, "positions_Å": "Fe22 0.01 0.09 13.73; Cl58 -0.02 -0.10 11.35; Cl59 2.34 -0.48 13.88; Cl60 -0.56 -2.44 13.88; Cl61 0.69 2.32 14.27; Cl62 -2.22 0.36 14.27"}, {"state": "the surface with 1 acac on its Fe atom and 1 Cl fewer", "formula": "Fe₂₄C₅H₇O₂Cl₄₇", "other_starts_relaxed_by_dft_lie_higher_by_eV": [0.0, 0.0, 0.31], "bonded_neighbours_Å": {"Fe22": "O78 2.02, Cl58 2.39, Cl59 2.44, Cl60 2.45, Cl61 2.47"}, "bonds_that_tie_it_to_the_surface_Å": {"Fe22": [2.39, 2.44, 2.45, 2.47]}, "ligands'_bonds_to_metal_atoms_Å": ["acac: O72–Fe14 1.97, O78–Fe14 2.16, O78–Fe22 2.02"], "rise_from_its_starting_place_Å": 0.06, "bader_charges_e": {"Fe22": 1.34, "O72": -1.22, "O78": -1.26, "sum over the ligands": -0.66}, "moments_muB": {"cell": 96.0, "Fe22": 3.62, "sizes on the other Fe": "3.59 to 3.64"}, "gap_eV": {"r²SCAN+rVV10": 0.54, "HSE06-D3(BJ)": 2.91}, "band_edges_from_the_vacuum_eV": {"r²SCAN+rVV10": {"highest_filled": -4.51, "lowest_empty": -3.98}, "HSE06-D3(BJ)": {"highest_filled": -5.84, "lowest_empty": -2.92}}, "dipole_e_Å": 0.66, "positions_Å": "Fe14 -2.73 -2.03 14.11; Fe22 -0.02 -0.12 13.79; Cl58 -0.02 -0.11 11.40; Cl59 2.38 -0.50 13.88; Cl60 0.65 2.22 14.12; Cl61 -0.33 -2.57 13.84; O72 -2.68 -2.32 16.06; C73 -3.01 -1.45 16.91; C74 -3.57 -1.96 18.20; C75 -2.92 -0.06 16.71; C76 -2.33 0.56 15.62; C77 -2.16 2.04 15.63; O78 -1.88 -0.10 14.58; H79 -4.65 -2.10 18.07; H80 -3.41 -1.27 19.02; H81 -3.14 -2.94 18.43; H82 -3.27 0.58 17.50; H83 -2.15 2.44 14.62; H84 -1.21 2.31 16.10; H85 -2.97 2.52 16.20"}, {"state": "Hacac", "formula": "C₅H₈O₂", "bonded_neighbours_Å": {"H1": "O8 1.03"}, "bader_charges_e": {"H1": 0.65, "O8": -1.2}}, {"state": "HCl", "formula": "HCl", "bonded_neighbours_Å": {"H1": "Cl2 1.28"}, "bader_charges_e": {"H1": 0.29, "Cl2": -0.29}}, {"state": "the surface without its Fe atom and 2 Cl", "formula": "Fe₂₃Cl₄₆", "other_starts_relaxed_by_dft_lie_higher_by_eV": [0.99], "bonded_neighbours_Å": {"Cl57": "Fe23 2.36, Fe22 2.37", "Cl58": "Fe21 2.25, Fe22 2.45", "Cl59": "Fe14 2.23, Fe23 2.47", "Fe22": "Cl57 2.37, Cl58 2.45, Cl51 2.47, Cl47 2.47, Cl56 2.51, Cl45 2.57", "Fe23": "Cl57 2.36, Cl54 2.46, Cl51 2.47, Cl59 2.47, Cl43 2.53, Cl49 2.56", "Fe21": "Cl58 2.25, Cl63 2.27, Cl56 2.31, Cl55 2.32", "Fe14": "Cl59 2.23, Cl60 2.28, Cl43 2.31, Cl44 2.35"}, "moments_muB": {"cell": 92.0, "sizes on the other Fe": "3.52 to 3.66"}, "gap_eV": {"r²SCAN+rVV10": 0.65, "HSE06-D3(BJ)": 3.09}, "dipole_e_Å": 0.1, "positions_Å": "Fe14 1.84 9.20 13.54; Fe21 8.32 13.50 13.52; Fe22 7.15 11.31 11.53; Fe23 4.30 9.38 11.49; Cl57 4.81 11.68 11.45; Cl58 7.26 11.57 13.97; Cl59 4.03 9.35 13.95"}, {"state": "FeCl(acac)", "formula": "FeC₅H₇O₂Cl", "bonded_neighbours_Å": {"Fe1": "O9 1.92, O3 1.92, Cl2 2.14"}, "bader_charges_e": {"Fe1": 1.3, "Cl2": -0.65, "O3": -1.23, "O9": -1.23}, "moments_muB": {"molecule": 4.0, "Fe1": 3.57, "Cl2": 0.17}, "homo_lumo_gap_eV": {"r²SCAN+rVV10": 1.63, "HSE06-D3(BJ)": 3.55}, "positions_Å": "Fe1 9.68 10.72 10.51; Cl2 10.14 12.46 11.66; O3 10.34 10.01 8.86; C4 9.96 8.94 8.28; C5 10.65 8.62 6.99; C6 8.97 8.08 8.78; C7 8.26 8.28 9.97; C8 7.22 7.30 10.40; O9 8.43 9.27 10.76; H10 10.50 9.45 6.30; H11 10.30 7.69 6.55; H12 11.73 8.56 7.17; H13 8.73 7.20 8.20; H14 7.10 6.48 9.69; H15 6.27 7.82 10.52; H16 7.49 6.90 11.38"}, {"state": "FeCl₂", "formula": "FeCl₂", "bonded_neighbours_Å": {"Fe1": "Cl2 2.11, Cl3 2.11"}, "bader_charges_e": {"Fe1": 1.21, "Cl3": -0.6}, "moments_muB": {"molecule": 4.0, "Fe1": 3.66, "Cl2": 0.17, "Cl3": 0.17}}]}, "notes_on_the_results": {"doubts": ["In the surface without its Fe atom and 2 Cl two Fe atoms are only 2.65 Å apart, against 3.41 at the start, so they may have bonded.", "Against the bulk crystal the vacancy costs 0.25 eV in r²SCAN+rVV10 but 1.29 in HSE06-D3(BJ), so its form may be peculiar to the former."]}, "run_times": ["r²SCAN+rVV10 relaxation in our DFT code, with the learned potential PET-MAD choosing the steps, 9 runs (69 to 85 atoms): 390 to 3,290 s each on 16 vCPUs (AMD EPYC, Intel Xeon).", "r²SCAN+rVV10 single point in our DFT code, with a search for lower electronic states, 9 runs (69 to 85 atoms): 267 to 797 s each on 16 vCPUs (AMD EPYC, Intel Xeon, Intel Xeon 6975P-C).", "search for low forms with the learned potential PET-MAD and D3(BJ), 5 runs (69 to 85 atoms): 476 to 1,154 s each on 16 vCPUs (AMD EPYC, Intel Xeon).", "search for low forms with the learned potential PET-MAD and D3(BJ) (72 atoms): 801 s on 32 vCPUs (Intel Xeon).", "rev-vdW-DF2 single point in our DFT code, with a search for lower electronic states, 4 runs (69 to 85 atoms): 114 to 414 s each on 16 vCPUs (AMD EPYC, Intel Xeon).", "RPBE single point in our DFT code, with a search for lower electronic states, 4 runs (69 to 85 atoms): 156 to 334 s each on 16 vCPUs (AMD EPYC, AMD EPYC 9755).", "HSE06-D3(BJ) single point in our DFT code, with a search for lower electronic states, 3 runs (69 to 72 atoms): 55 to 69 s each on one H200.", "anneals by molecular dynamics, and relaxations with a learned potential, and not DFT, 3 runs (69 to 85 atoms): 86 to 119 s each on one shared H100.", "HSE06-D3(BJ) single point in our DFT code, with a search for lower electronic states (85 atoms): 71 s on one H100.", "search for a molecule's low forms with the learned potential OrbMol-v2, 4 runs (2 to 16 atoms): 9 to 184 s each on 8 vCPUs (AMD EPYC).", "r²SCAN+rVV10 relaxation of a molecule in our DFT code, with the learned potential OrbMol-v2 choosing the steps, 4 runs (2 to 16 atoms): 13 to 419 s each on 16 vCPUs (AMD EPYC).", "r²SCAN+rVV10 single point of a molecule in our DFT code, with a search for lower electronic states, 3 runs (2 to 15 atoms): 37 to 71 s each on 8 vCPUs (AMD EPYC).", "rev-vdW-DF2 single point of a molecule in our DFT code, with a search for lower electronic states, 3 runs (2 to 15 atoms): 21 to 40 s each on 8 vCPUs (AMD EPYC).", "RPBE single point of a molecule in our DFT code, with a search for lower electronic states, 3 runs (2 to 15 atoms): 9 to 18 s each on 8 vCPUs (AMD EPYC).", "HSE06-D3(BJ) single point of a molecule in our DFT code, with a search for lower electronic states, 2 runs (3 to 15 atoms): 13 s each on one H200.", "ωB97M-V single point of a molecule in our DFT code, with a search for lower electronic states (15 atoms): 21 s on one H200.", "HSE06-D3(BJ) single point of a molecule in our DFT code, with a search for lower electronic states (2 atoms): 17 s on 8 vCPUs (AMD EPYC).", "ωB97M-V single point of a molecule in our DFT code, with a search for lower electronic states (2 atoms): 60 s on 8 vCPUs (AMD EPYC).", "r²SCAN+rVV10 single point of a molecule in our DFT code, with a search for lower electronic states (16 atoms): 639 s on 16 vCPUs (Intel Xeon).", "rev-vdW-DF2 single point of a molecule in our DFT code, with a search for lower electronic states (16 atoms): 213 s on 16 vCPUs (AMD EPYC).", "RPBE single point of a molecule in our DFT code, with a search for lower electronic states (16 atoms): 135 s on 16 vCPUs (AMD EPYC).", "HSE06-D3(BJ) single point of a molecule in our DFT code, with a search for lower electronic states (16 atoms): 504 s on 16 vCPUs (Intel Xeon).", "a run of our DFT code that needed more memory (16 atoms): 284 s on 16 vCPUs (AMD EPYC).", "ωB97M-V single point of a molecule in our DFT code, with a search for lower electronic states, 2 runs (3 to 16 atoms): 23 to 44 s each on one H100.", "r²SCAN+rVV10 single point of the bulk crystal in our DFT code, with a search for lower electronic states (3 atoms): 26 s on 16 vCPUs (AMD EPYC).", "rev-vdW-DF2 single point of the bulk crystal in our DFT code, with a search for lower electronic states (3 atoms): 12 s on 16 vCPUs (AMD EPYC).", "RPBE single point of the bulk crystal in our DFT code, with a search for lower electronic states (3 atoms): 18 s on 16 vCPUs (AMD EPYC).", "HSE06-D3(BJ) single point of the bulk crystal in our DFT code, with a search for lower electronic states (3 atoms): 410 s on 16 vCPUs (AMD EPYC)."]}